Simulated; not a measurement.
{"formula": "Cs2Pb(NO3)2Cl2", "space_group": "I4_1/amd", "property": "refractive index and optical absorption", "method": {"name": "r²SCAN by independent particles, moved to HSE06's gap, without excitons, local fields, phonons or spin–orbit coupling", "program": "dft", "known_error": "In our tests on 54 crystals with direct gaps over 1.2 eV, it missed the refractive index measured below the gap by 3% on average, while Abbe numbers were about a quarter too high, and absorption near the edge was often only half the measured."}, "notes": ["If p, d or f levels of Pb form a band edge, spin–orbit coupling mixes them, which can shrink the spread between polarisations.", "The onsets share the error of HSE06's gap. In our tests on ten halides of Tl or Pb, HSE06 without spin–orbit coupling missed the measured gap by 0.3 eV on average, either way.", "In our tests on five halides of Tl or Pb, HSE06's gap with the coupling was 0.4 to 1.0 eV narrower than the measured one.", "Coordinates of k are in the reciprocal axes of the conventional cell.", "The remaining notes are on the crystal's structure and ground state.", "The gap in r²SCAN is typically 20 to 30% too narrow, by our tests.", "With spin–orbit coupling a gap in r²SCAN is usually too narrow, so it needn't be nearer the real one than the gap without."], "caution": "Some of these results are doubtful; see the notes after them.", "structure": {"origin_choice": 2, "cell": {"a": 5.714, "c": 32.814}, "sites": [["Cs", "8e", 0, 0.25, 0.3019], ["Pb", "4a", 0, 0.75, 0.125], ["N", "8e", 0, 0.25, 0.7778], ["Cl", "8e", 0, 0.25, 0.1153], ["O", "8e", 0, 0.25, 0.0099], ["O", "16h", 0, 0.0598, 0.7974]], "relaxed_in": "r²SCAN", "starting_structure": "a measured one from the Crystallography Open Database"}, "values": {"refractive_index_at_long_wavelengths": 1.78, "electronic_permittivity": 3.17, "refractive_index_at_589_nm": 1.83, "refractive_index_at_589_nm_by_polarisation": {"across c": 1.84, "along c": 1.8}, "birefringence_at_long_wavelengths": 0.02, "birefringence_at_589_nm": 0.037, "abbe_number": 23, "onset_of_direct_absorption_at_1_per_μm_eV": 3.84, "onset_above_band_gap_eV": 0.0, "onset_of_direct_absorption_at_10_per_μm_eV": 4.57, "direct_absorption_at_589_nm_per_μm": 0, "efficiency_of_an_ideal_solar_cell_0.5_μm_thick_by_direct_absorption_percent": 0.2}, "ground_state": {"method": "r²SCAN", "program": "dft", "energy_above_hull_meV_per_atom": 0, "magnetic_order": "none"}, "notes_on_the_results": {"notes": ["Every transition is moved up by 0.66 eV, which makes the least direct gap 3.84 eV, as in HSE06. That is also its band gap.", "The transition across r²SCAN's least direct gap, at the zone-boundary point k = (0.5, 0.5, 0.5), is allowed: its Kane energy 2|p|²/m is 2.73 eV, as a mean over polarisations (4.1 across c and 0.00 along c). Several states lie at each end, and the Kane energy is summed over those at one end.", "Some polarisation reaches 1 per μm at 3.84 eV, and at 4.83 eV all of them do, a spread of 0.99 eV. By axis, it is first reached at 3.84 eV across c and 4.83 eV along c.", "Up to 11 eV, the mean ε₂, smoothed, has peaks of 8.1 at 6.3 eV, 2.0 at 8.2 eV and 2.1 at 10.5 eV.", "Spin–orbit coupling, which is left out, narrows the least direct gap by 0.84 eV, and may move the onsets by as much. A solar cell's efficiency could be far from this one."]}, "run_times": {"this_property": ["HSE06 single point with band energies (26 atoms, 25 k-points, bands at 5 k-points): 44 s on 16 vCPUs (AMD EPYC).", "r²SCAN single point with independent-particle optics, 2 runs (26 atoms, 49 k-points): 35 s (1 k-point for the optics, 48 empty bands) and 11 min (102 empty bands) on 4 vCPUs (AMD EPYC).", "Together these used 60 vCPU-minutes."]}}